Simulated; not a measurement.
{"material": "amorphous Ta₃₃W₃₁Ba₁₉Ti₁₇ oxide", "nominal_atomic_percent": {"Ba": 5.78, "O": 69.56, "Ta": 10.05, "Ti": 5.18, "W": 9.44}, "how_its_cells_were_made": "The learned potential PET-MAD-S 1.6 cooled 6 melts of about 100 atoms (starting temperature 4100 to 4500 K) at 90 to 99 K/ps, with its pressure corrected to DFT's, to 45% of their starting temperature, and then to 300 K in a few ps. VASP, in r²SCAN+rVV10 without spin, then relaxed each glass's atoms and volume at 0 K. Springs kept the hot anions from pairing. So fast a quench leaves more disorder than a real glass has, and the composition may really crystallise or unmix.", "cells": 6, "density": {"method": "The volume that VASP's r²SCAN+rVV10 gave after the learned potential's quench.", "known_error": "It was 4% from the measured density (root mean square) in 45 oxide glasses and dense films.", "g_per_cm3": 5.98}, "thermal_conductivity": {"method": "Calculated by the harmonic theory of Allen and Feldman, in r²SCAN+rVV10 without spin, by our plane-wave PAW DFT code. That relaxed each cell's atoms again at its volume, to 0.003 eV/Å, and found its force constants by perturbation theory, at 500 eV and Γ. They were interpolated to 4×4×4 wavevectors, with the long-ranged forces of the Born charges. A mode's diffusivity sums its couplings to the others by the heat flux, and we gave that sum's delta function a Gaussian's standard deviation of 0.99 to 1.1 meV, which is four spacings of the lower half of the modes. The modes have Bose–Einstein statistics, and the structure is frozen at every temperature. Anharmonicity, the long free paths of sound waves, any electrons' heat and a film's interfaces are left out.", "known_error": "It usually reads low, and it failed its check on films. For about 55 bulk oxide glasses at room temperature, it gave a median 0.8 of the measured value, and 0.65 to 1.1 for eight in ten. About a quarter of those were measured as diffusivities, which we multiplied by our own heat capacities. For 19 oxide and nitride films the median was 0.8 too, but that range was 0.5 to 1.6, and it predicted the changes between one laboratory's films no better than assuming none. In–Zn and In–Ga–Zn oxides read 0.45 to 0.75, and no oxide of Hf or Zr could be checked. Other temperatures are nearly unchecked, and the cold values can be much lower still, as Si₃N₄'s was at 100 K.", "numerical_tests": "In tests on three to fourteen oxide cells each, other k-points, a higher cutoff or HSE06 moved the value at 300 K by under 2%. Twice the atoms moved Al₂O₃'s by 2%, and SiO₂'s by −1 ± 8%. VASP's force constants, with our own sum, agreed within 3% in two cells.", "cautions": ["Some of these results are doubtful; see the notes after them."], "at_300_k_w_per_m_k": 0.476, "its_standard_error_over_the_cells": 0.02, "by_cell_at_300_k_w_per_m_k": {"1": 0.536, "2": 0.508, "3": 0.445, "4": 0.405, "5": 0.495, "6": 0.465}, "thermal_diffusivity_at_300_k_mm2_per_s": 0.245, "by_temperature_w_per_m_k": {"100 K": 0.268, "150 K": 0.344, "200 K": 0.4, "250 K": 0.443, "300 K": 0.476, "400 K": 0.52, "500 K": 0.546, "600 K": 0.562}, "notes_on_the_results": {"cautions": ["In cells 1, 3 and 6, some interpolated modes away from Γ are imaginary, and are left out."]}}, "minimum_thermal_conductivity": {"method": "Cahill and Pohl's formula, for comparison, with the speeds of sound from Voigt's averages of VASP's r²SCAN+rVV10 elastic constants. For those a learned potential proposed how the ions follow a strain.", "known_error": "For about 75 oxides and nitrides, the value at 300 K was a median 1.0 times the measured one, and 0.7 to 1.6 for eight in ten. Such cells' Young's moduli average about a fifth under the measured ones, so the speeds are probably a tenth low.", "longitudinal_and_transverse_speeds_km_per_s": [3.32, 1.8], "at_300_k_w_per_m_k": 0.59, "at_high_temperature_w_per_m_k": 0.61}, "thermodynamics": {"method": "Our harmonic sums over the same r²SCAN+rVV10 modes of our DFT code, at constant volume.", "known_error": "They weren't checked against measurements. They leave out anharmonicity, expansion, the glass transition and the configurational entropy.", "heat_capacity_j_per_g_k": {"100 K": 0.154, "150 K": 0.215, "200 K": 0.261, "250 K": 0.297, "300 K": 0.324, "400 K": 0.361, "500 K": 0.383, "600 K": 0.397}, "vibrational_entropy_at_300_k_j_per_k_and_mole_of_atoms": 22.3, "zero_point_energy_mev_per_atom": 70.4}, "vibrations": {"method": "Our sums over the same harmonic r²SCAN+rVV10 modes and Allen–Feldman diffusivities of our DFT code, with the cells pooled. A participation ratio is 1 where all atoms share a mode's energy equally.", "known_error": "They weren't checked against measurements. In four cells of various glasses, VASP's wavenumbers agreed within about 5 cm⁻¹ (root mean square). So small a cell describes the lowest band poorly, and overstates a localised mode's participation ratio.", "columns": ["per cent of the modes", "their mean diffusivity in mm²/s", "per cent of the conductivity at 300 K", "their mean participation ratio at Γ", "per cent of the infrared intensity at Γ, by the Born charges of every cell"], "by_wavenumber_per_cm": {"0 to 100": [15.0, 0.389, 31.9, 0.22, 1.2], "100 to 200": [17.7, 0.231, 21.5, 0.34, 4.9], "200 to 300": [15.2, 0.223, 16.6, 0.35, 9.2], "300 to 400": [13.9, 0.193, 11.8, 0.31, 10.5], "400 to 500": [9.6, 0.149, 5.5, 0.21, 11.6], "500 to 600": [6.0, 0.169, 3.2, 0.13, 15.9], "600 to 700": [6.1, 0.242, 3.8, 0.15, 17.5], "700 to 800": [5.0, 0.279, 2.9, 0.17, 15.4], "800 to 900": [5.7, 0.236, 2.2, 0.17, 10.5], "900 to 1000": [5.1, 0.109, 0.7, 0.09, 3.1], "1000 to 1100": [0.7, 0.018, 0.0, 0.04, 0.2]}}, "dielectric_response": {"method": "Perturbation theory in r²SCAN+rVV10 by our DFT code, on a shifted 2×2×2 mesh, with the ions' part from the harmonic modes at Γ. One soft mode can dominate that part in a cell, so these are medians over every cell.", "known_error": "These weren't themselves checked against measurements. In 356 oxide cells both constants were a median 2% above those of a method in VASP, whose static constant erred by about 25% against measured oxides. That one was 1.6 to 1.8 times too high for five of nine films with much La or Zr, and only 0.4 to 0.6 of the four highest measured constants, those of Nb₂O₅, SrTa₂O₆, LaLuO₃ and a bismuth borate.", "electronic_dielectric_constant": 3.72, "static_dielectric_constant": 15.8, "mean_born_charges_e": {"Ba": 2.99, "O": -2.1, "Ta": 5.66, "Ti": 4.67, "W": 4.86}}, "run_times": ["r²SCAN+rVV10 relaxation, perturbation theory with a field and Allen–Feldman sums in our DFT code, 6 runs (98 to 102 atoms): 626 to 767 s each on 16 vCPUs (AMD EPYC)."]}